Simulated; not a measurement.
{"formula": "Ba2CuH5", "space_group": "I4mm", "property": "band gap", "method": {"name": "HSE06, without phonons or spin–orbit coupling", "program": "dft", "known_error": "In our tests HSE06 closed several narrow gaps, of up to 0.3 eV, and an optical one of 0.75 eV. A zero can also be false where the real crystal has a lower symmetry."}, "caution": "The crystal's structure or ground state is in some doubt; see the notes after the results.", "structure": {"cell": {"a": 5.716, "c": 7.614}, "sites": [["Ba", "4b", 0, 0.5, 0], ["Cu", "2a", 0, 0, 0.2253], ["H", "2a", 0, 0, 0.0099], ["H", "8c", 0.2117, 0.2117, 0.2642]], "relaxed_in": "r²SCAN", "starting_structure": "a calculated one from the Alexandria database"}, "values": {"band_gap_eV": 0.0}, "ground_state": {"method": "r²SCAN", "program": "dft", "energy_above_hull_meV_per_atom": 63, "band_gap_eV": 0.0, "magnetic_order": "none"}, "notes_on_the_results": {"notes": ["The bands touch, cross or nearly do, so any gap is under 0.05 eV.", "The band edges aren't followed once the gap has closed, so how far the bands overlap or have crossed is unknown.", "The remaining notes are on the crystal's structure and ground state.", "The ground state's bands, in r²SCAN, touch or overlap only slightly, and that functional can close a real gap."]}, "run_times": {"this_property": ["HSE06 single point with band energies (8 atoms, 5×5×5 k-mesh, bands at 5 k-points): 20 s on 16 vCPUs (Intel Xeon).", "HSE06 single point (8 atoms, 5×5×5 k-mesh): 12 s on 16 vCPUs (Intel Xeon).", "Together these used 8.5 vCPU-minutes."]}}